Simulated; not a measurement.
{"formula": "Ce2PaO4Se", "space_group": "P4/mmm", "property": "band gap", "method": {"name": "HSE06, without phonons or spin–orbit coupling", "program": "dft", "known_error": "We have no test on such magnets, and in our tests on four magnetic dioxides of actinides HSE06 missed the measured gap by 0.3 eV on average."}, "notes": ["HSE06 with spin–orbit coupling isn't set up here for magnets.", "Spin–orbit coupling, which is left out, splits a partly filled f shell, and may change this gap markedly.", "The remaining notes are on the crystal's structure and ground state.", "Few compounds of Pa have been made, so a missing competing phase is likelier than usual.", "A partly filled 5f shell has several states in r²SCAN, and a calculation can end in one that is up to 0.1 eV per atom above the lowest, with another gap and another ranking of the magnetic orders.", "r²SCAN+U can choose the wrong magnetic order, or give one to a crystal that really has none."], "caution": "The crystal's structure or ground state is in some doubt; see the notes after the results.", "values": {"band_gap_eV": 0.76, "gap_type": "direct", "valence_top_at": "Γ", "conduction_bottom_at": "Γ", "least_direct_gap_eV": 0.76, "band_gap_with_spin_orbit_eV": null, "sizes_of_the_largest_moments_within_atomic_spheres_μB": {"Ce": 0.93, "Pa": 0.8}}, "structure": {"cell": {"a": 3.929, "c": 9.074}, "sites": [["Ce", "2g", 0, 0, 0.2895], ["Pa", "1c", 0.5, 0.5, 0], ["O", "4i", 0, 0.5, 0.1494], ["Se", "1d", 0.5, 0.5, 0.5]], "relaxed_in": "r²SCAN+U (U = 1 eV on Ce)", "starting_structure": "a calculated one from the Alexandria database"}, "ground_state": {"method": "r²SCAN+U", "program": "dft", "energy_above_hull_meV_per_atom": 16, "band_gap_eV": 0.0, "band_gap_with_spin_orbit_eV": 0.0, "magnetic_order": "ferromagnetic"}, "notes_on_the_results": {"notes": ["Both edges belong to the majority spin.", "The structure was relaxed as a metal's, since r²SCAN+U leaves it no gap.", "The remaining notes are on the crystal's structure and ground state.", "The ground state's moments on protactinium are the spins alone, without the orbital moments that spin–orbit coupling brings. The real moments on protactinium, and their order, may be quite different, or they may vanish.", "A distortion to a lower symmetry strains the crystal by up to 0.9% and shifts atoms by up to 0.06 Å, which is averaged out in the structure that is given.", "r²SCAN puts the filled 5f levels of protactinium too high and the empty ones too low, which can close a gap, and then makes its magnetic order unreliable. Such salts are usually insulators, so the real crystal may well have a gap.", "Spin–orbit coupling takes the ground state's density of states at the Fermi level from 0.26 to 0.32 per eV per atom."]}, "run_times": {"this_property": ["HSE06 single point with band energies, 3 runs (8 atoms, 120 k-points, spin-polarised): from 23 min to 49 min (both of those: bands at 10 k-points) on 16 vCPUs (Intel Xeon), summing to 2.0 h.", "PBEsol+U single point, with its SCF unconverged, 2 runs (8 atoms, 16 k-points, spin-polarised): 3.6 to 4.3 min each on 4 vCPUs (Intel Xeon).", "PBEsol+U single point, 2 runs (8 atoms, 16 k-points, spin-polarised): 20 s to 7.0 min each on 4 vCPUs (Intel Xeon).", "PBEsol+U search for the lowest filling of the orbitals (8 atoms, 16 k-points, spin-polarised, light settings): 4.3 min on 4 vCPUs (Intel Xeon).", "Together these used 34 vCPU-hours."]}}